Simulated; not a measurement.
{"series": "Quadrupole couplings: oxygen vacancies in amorphous Ga–Zn oxide (Ga:Zn = 2:1)", "what_changes": "the site", "about": "These values are gathered from the members' own records, and the series may have further members that aren't given here. A pair of members is compared in the methods that have both. The methods disagree on it if two put it in opposite orders, each by more than any stated margin, and it's otherwise too close to tell if one is within that margin. Signs are counted likewise. A percentage is null where the mean size is within the margin. Agreement between methods doesn't show that they're right.", "quantities": [{"quantity": "the size of ⁷¹Ga's C_Q at a metal with a share of the trapped electrons at charge 0, in MHz", "methods_and_checks": ["Plane-wave PAW DFT in VASP 6.6.1, with the potentials In_d, Ga_d_GW, Zn, O and H, at 450 eV, in a periodic amorphous cell of about 72 metal atoms, made self-consistent at the one k-point (¼, ¼, ¼). Each run begins with a rough one in PBEsol, which in a charged cell gives a BRMIX warning, as it starts from neutral atoms. Every run is a single point at a structure that r²SCAN relaxed in our DFT code, in a cell that a learned potential had quenched. A defect's structure is a minimum from a search about one site. It needn't be the lowest there, nor its charge the stable one. The cell has one defect for about 100 O, and a uniform background cancels any charge. Its O are matched to the perfect film's by the least movement, which also names any vacant site, and a distance from the defect is from the nearest of that site and its H. r²SCAN and LAK are meta-GGAs, and HSE06 is a screened hybrid. A quadrupole coupling, as NMR sees it, is C_Q = eQV_zz/h, where V_zz is the largest principal value in size of the electric field gradient at the nucleus, with the atoms at rest and no spin. η is that tensor's asymmetry, from 0 to 1, and near 1 the sign of C_Q means little. Q is 2.85783 for ²H, −25.58 for ¹⁷O, 772 for ¹¹⁵In, 107 for ⁷¹Ga and 122 for ⁶⁷Zn, in mb (Pyykkö, Mol. Phys. 116, 1328, 2018), the last good to 8%. The cores are frozen, so their polarisation is left out. The atoms described are any H, any hydroxyl's O, the nearest metal to any H on metal and, where electrons are trapped, the nearby metal or pair of metals whose spheres gain most s electrons in r²SCAN. Beside an H, those must also match the metals that hold the electrons in our DFT code. If that leaves no O or no metal, the most changed one is added, which is that within 4 Å whose 1s level the defect moves most, up or down. In, Ga and Zn count as bonded to O within 2.65, 2.35 and 2.5 Å, and to H within 2.45, 2.2 and 2.25, and H to O within 1.3. Against PySCF's r²SCAN with all electrons in 11 small molecules, the gradients at In, Ga and Zn were on average 10 to 12% too small with the usual potentials, and 2 to 4% with semicore ones, which free the next s and p shells. With either they were about 4% too small at O, and 3% too large at H. In four cells of amorphous InGaZnO₄, semicore potentials raised In's by 10%, Ga's by 9% and Zn's by 4%. No value here is corrected for that. In five defects' cells with the usual potentials, a cutoff of 600 eV or four k-points moved an element's in r²SCAN by under 1% on average. No larger cell was tried, and no second code has repeated a film. Against seven measured couplings of Zn, Ga and O in crystalline oxides and hydroxides, r²SCAN's median miss was 20%, which misses our bar of 15%, LAK's 20% and HSE06's 18%. r²SCAN's were 20 to 26% too small at three Ga, 43% at the one Zn, and up to 17% too large at three O. With semicore potentials, which we tried afterwards, its median miss was 18%. We found none at In or H, or in a film."], "members": [{"member": "cell 1, site 101, Ga 10 (3 O)", "r²SCAN": 18.2, "LAK": 18.6, "HSE06": 19.0}, {"member": "cell 1, site 101, Ga 42 (3 O)", "r²SCAN": 23.6, "LAK": 24.3, "HSE06": 24.4}, {"member": "cell 1, site 114, Ga 32 (3 O)", "r²SCAN": 25.7, "LAK": 27.0, "HSE06": 26.9}, {"member": "cell 1, site 114, Ga 45 (4 O)", "r²SCAN": 10.3, "LAK": 11.5, "HSE06": 10.8}, {"member": "cell 1, site 127, Ga 28 (3 O)", "r²SCAN": 17.5, "LAK": 19.1, "HSE06": 18.6}, {"member": "cell 1, site 127, Ga 7 (3 O)", "r²SCAN": 15.6, "LAK": 16.4, "HSE06": 16.4}, {"member": "cell 1, site 96, Ga 12 (3 O)", "r²SCAN": 14.2, "LAK": 15.3, "HSE06": 14.9}, {"member": "cell 1, site 96, Ga 17 (3 O)", "r²SCAN": 13.2, "LAK": 13.9, "HSE06": 14.0}, {"member": "cell 2, site 126, Ga 24 (3 O)", "r²SCAN": 24.0, "LAK": 24.9, "HSE06": 25.1}, {"member": "cell 2, site 126, Ga 8 (3 O)", "r²SCAN": 19.8, "LAK": 21.3, "HSE06": 20.8}, {"member": "cell 2, site 149, Ga 15 (4 O)", "note": "Its form leaves a lasting rearrangement of the film.", "r²SCAN": 18.4, "LAK": 18.8, "HSE06": 19.0}, {"member": "cell 2, site 149, Ga 7 (3 O)", "note": "Its form leaves a lasting rearrangement of the film.", "r²SCAN": 13.6, "LAK": 14.9, "HSE06": 14.8}, {"member": "cell 2, site 156, Ga 37 (3 O)", "r²SCAN": 29.8, "LAK": 30.9, "HSE06": 30.9}, {"member": "cell 2, site 156, Ga 5 (3 O)", "r²SCAN": 18.9, "LAK": 20.0, "HSE06": 19.7}, {"member": "cell 2, site 87, Ga 11 (4 O)", "note": "Its form leaves a lasting rearrangement of the film.", "r²SCAN": 15.7, "LAK": 16.3, "HSE06": 16.2}, {"member": "cell 3, site 101, Ga 31 (4 O)", "note": "Its form leaves a lasting rearrangement of the film.", "r²SCAN": 23.0, "LAK": 24.2, "HSE06": 24.0}, {"member": "cell 3, site 101, Ga 7 (3 O)", "note": "Its form leaves a lasting rearrangement of the film.", "r²SCAN": 31.0, "LAK": 32.3, "HSE06": 32.4}, {"member": "cell 3, site 103, Ga 30 (4 O)", "r²SCAN": 25.6, "LAK": 26.3, "HSE06": 26.4}, {"member": "cell 3, site 103, Ga 6 (3 O)", "r²SCAN": 17.6, "LAK": 18.3, "HSE06": 18.4}, {"member": "cell 3, site 167, Ga 1 (3 O)", "r²SCAN": 14.4, "LAK": 14.7, "HSE06": 14.8}, {"member": "cell 3, site 167, Ga 14 (3 O)", "r²SCAN": 13.4, "LAK": 14.6, "HSE06": 14.0}, {"member": "cell 3, site 93, Ga 40 (3 O)", "r²SCAN": 30.6, "LAK": 31.4, "HSE06": 31.5}, {"member": "cell 4, site 103, Ga 40 (3 O)", "r²SCAN": 20.7, "LAK": 22.2, "HSE06": 21.6}, {"member": "cell 4, site 104, Ga 34 (3 O)", "r²SCAN": 18.1, "LAK": 19.6, "HSE06": 19.2}, {"member": "cell 4, site 104, Ga 47 (3 O)", "r²SCAN": 19.3, "LAK": 20.7, "HSE06": 20.5}, {"member": "cell 4, site 160, Ga 38 (3 O)", "note": "Its form leaves a lasting rearrangement of the film.", "r²SCAN": 21.6, "LAK": 22.9, "HSE06": 22.5}, {"member": "cell 4, site 160, Ga 5 (3 O)", "note": "Its form leaves a lasting rearrangement of the film.", "r²SCAN": 39.2, "LAK": 40.3, "HSE06": 41.1}, {"r²SCAN": 29.8, "LAK": 30.5, "HSE06": 31.0}, {"member": "cell 5, site 118, Ga 29 (3 O)", "r²SCAN": 28.6, "LAK": 29.9}, {"member": "cell 5, site 118, Ga 33 (3 O)", "r²SCAN": 19.1, "LAK": 19.9, "HSE06": 20.2}, {"member": "cell 5, site 133, Ga 23 (3 O)", "note": "Its form leaves a lasting rearrangement of the film.", "r²SCAN": 26.5, "LAK": 27.6, "HSE06": 28.1}, {"member": "cell 5, site 133, Ga 25 (3 O)", "note": "Its form leaves a lasting rearrangement of the film.", "r²SCAN": 31.1, "LAK": 31.8, "HSE06": 32.4}, {"member": "cell 5, site 152, Ga 10 (3 O)", "r²SCAN": 13.0, "LAK": 13.4, "HSE06": 13.5}, {"member": "cell 5, site 164, Ga 15 (3 O)", "r²SCAN": 21.5, "LAK": 22.3, "HSE06": 22.4}, {"member": "cell 5, site 164, Ga 21 (3 O)", "r²SCAN": 24.5, "LAK": 25.1, "HSE06": 25.2}, {"member": "cell 6, site 108, Ga 9 (3 O)", "r²SCAN": 30.8, "LAK": 31.7, "HSE06": 32.6}, {"member": "cell 6, site 112, Ga 29 (3 O)", "note": "Its form leaves a lasting rearrangement of the film.", "r²SCAN": 30.8, "LAK": 31.7, "HSE06": 31.8}, {"member": "cell 6, site 112, Ga 39 (3 O)", "note": "Its form leaves a lasting rearrangement of the film.", "r²SCAN": 19.8, "LAK": 20.5, "HSE06": 20.7}, {"member": "cell 6, site 79, Ga 24 (3 O)", "r²SCAN": 19.3, "LAK": 20.5, "HSE06": 20.5}, {"member": "cell 6, site 79, Ga 40 (3 O)", "r²SCAN": 31.1, "LAK": 32.2, "HSE06": 32.5}, {"member": "cell 6, site 94, Ga 21 (3 O)", "r²SCAN": 12.6, "LAK": 13.8, "HSE06": 13.4}, {"member": "cell 6, site 94, Ga 46 (3 O)", "r²SCAN": 16.8, "LAK": 18.3, "HSE06": 17.7}, {"member": "cell 7, site 112, Ga 41 (4 O)", "r²SCAN": 10.4, "LAK": 11.5, "HSE06": 11.4}, {"member": "cell 7, site 136, Ga 24 (3 O)", "r²SCAN": 32.0, "LAK": 33.4, "HSE06": 33.8}, {"member": "cell 7, site 136, Ga 33 (3 O)", "r²SCAN": 11.3, "LAK": 12.2, "HSE06": 11.9}, {"member": "cell 7, site 140, Ga 14 (3 O)", "note": "Its form leaves a lasting rearrangement of the film.", "r²SCAN": 23.6, "LAK": 24.8, "HSE06": 24.5}, {"member": "cell 7, site 140, Ga 45 (3 O)", "note": "Its form leaves a lasting rearrangement of the film.", "r²SCAN": 22.3, "LAK": 23.7, "HSE06": 23.3}, {"member": "cell 7, site 88, Ga 29 (3 O)", "note": "Its form leaves a lasting rearrangement of the film.", "r²SCAN": 31.4, "LAK": 32.6, "HSE06": 32.9}, {"member": "cell 8, site 148, Ga 32 (3 O)", "r²SCAN": 20.2, "LAK": 21.8, "HSE06": 21.6}, {"member": "cell 8, site 160, Ga 19 (3 O)", "r²SCAN": 20.1, "LAK": 20.8, "HSE06": 21.3}, {"member": "cell 8, site 77, Ga 22 (3 O)", "r²SCAN": 19.7, "LAK": 20.3, "HSE06": 20.4}, {"member": "cell 8, site 77, Ga 3 (3 O)", "r²SCAN": 16.9, "LAK": 17.2, "HSE06": 17.4}]}, {"quantity": "the size of ¹⁷O's C_Q at the most changed O within 4 Å at charge +2, in MHz", "methods_and_checks": ["Plane-wave PAW DFT in VASP 6.6.1, with the potentials In_d, Ga_d_GW, Zn, O and H, at 450 eV, in a periodic amorphous cell of about 72 metal atoms, made self-consistent at the one k-point (¼, ¼, ¼). Each run begins with a rough one in PBEsol, which in a charged cell gives a BRMIX warning, as it starts from neutral atoms. Every run is a single point at a structure that r²SCAN relaxed in our DFT code, in a cell that a learned potential had quenched. A defect's structure is a minimum from a search about one site. It needn't be the lowest there, nor its charge the stable one. The cell has one defect for about 100 O, and a uniform background cancels any charge. Its O are matched to the perfect film's by the least movement, which also names any vacant site, and a distance from the defect is from the nearest of that site and its H. r²SCAN and LAK are meta-GGAs, and HSE06 is a screened hybrid. A quadrupole coupling, as NMR sees it, is C_Q = eQV_zz/h, where V_zz is the largest principal value in size of the electric field gradient at the nucleus, with the atoms at rest and no spin. η is that tensor's asymmetry, from 0 to 1, and near 1 the sign of C_Q means little. Q is 2.85783 for ²H, −25.58 for ¹⁷O, 772 for ¹¹⁵In, 107 for ⁷¹Ga and 122 for ⁶⁷Zn, in mb (Pyykkö, Mol. Phys. 116, 1328, 2018), the last good to 8%. The cores are frozen, so their polarisation is left out. The atoms described are any H, any hydroxyl's O, the nearest metal to any H on metal and, where electrons are trapped, the nearby metal or pair of metals whose spheres gain most s electrons in r²SCAN. Beside an H, those must also match the metals that hold the electrons in our DFT code. If that leaves no O or no metal, the most changed one is added, which is that within 4 Å whose 1s level the defect moves most, up or down. In, Ga and Zn count as bonded to O within 2.65, 2.35 and 2.5 Å, and to H within 2.45, 2.2 and 2.25, and H to O within 1.3. Against PySCF's r²SCAN with all electrons in 11 small molecules, the gradients at In, Ga and Zn were on average 10 to 12% too small with the usual potentials, and 2 to 4% with semicore ones, which free the next s and p shells. With either they were about 4% too small at O, and 3% too large at H. In four cells of amorphous InGaZnO₄, semicore potentials raised In's by 10%, Ga's by 9% and Zn's by 4%. No value here is corrected for that. In five defects' cells with the usual potentials, a cutoff of 600 eV or four k-points moved an element's in r²SCAN by under 1% on average. No larger cell was tried, and no second code has repeated a film. Against seven measured couplings of Zn, Ga and O in crystalline oxides and hydroxides, r²SCAN's median miss was 20%, which misses our bar of 15%, LAK's 20% and HSE06's 18%. r²SCAN's were 20 to 26% too small at three Ga, 43% at the one Zn, and up to 17% too large at three O. With semicore potentials, which we tried afterwards, its median miss was 18%. We found none at In or H, or in a film."], "members": [{"member": "cell 1, site 101, O 106 (Ga2Zn)", "r²SCAN": 3.69, "LAK": 3.52, "HSE06": 3.8}, {"member": "cell 1, site 114, O 159 (Ga3)", "note": "Its form leaves a lasting rearrangement of the film.", "r²SCAN": 5.23, "LAK": 4.87, "HSE06": 5.43}, {"note": "Its form leaves a lasting rearrangement of the film.", "r²SCAN": 5.44, "LAK": 5.03, "HSE06": 5.6}, {"member": "cell 1, site 96, O 118 (Ga2Zn)", "note": "Its form leaves a lasting rearrangement of the film.", "r²SCAN": 4.92, "LAK": 4.63, "HSE06": 5.01}, {"member": "cell 2, site 126, O 101 (GaZn3)", "note": "Its form leaves a lasting rearrangement of the film.", "r²SCAN": 5.81, "LAK": 5.6, "HSE06": 5.93}, {"member": "cell 2, site 149, O 102 (Ga2Zn2)", "note": "Its form leaves a lasting rearrangement of the film.", "r²SCAN": 3.19, "LAK": 3.06, "HSE06": 3.32}, {"member": "cell 2, site 156, O 152 (Ga3)", "r²SCAN": 5.91, "LAK": 5.54, "HSE06": 6.13}, {"member": "cell 2, site 87, O 166 (Ga2Zn)", "r²SCAN": 4.44, "LAK": 4.11, "HSE06": 4.63}, {"member": "cell 3, site 101, O 95 (Ga2)", "note": "Its form leaves a lasting rearrangement of the film.", "r²SCAN": 4.8, "LAK": 4.45, "HSE06": 4.98}, {"member": "cell 3, site 103, O 160 (Ga3Zn)", "r²SCAN": 4.49, "LAK": 4.32, "HSE06": 4.61}, {"member": "cell 3, site 167, O 99 (Ga3)", "note": "Its form leaves a lasting rearrangement of the film.", "r²SCAN": 6.18, "LAK": 5.84, "HSE06": 6.33}, {"member": "cell 3, site 93, O 104 (Ga2Zn2)", "r²SCAN": 2.27, "LAK": 2.2, "HSE06": 2.36}, {"member": "cell 4, site 103, O 138 (Ga2Zn)", "r²SCAN": 5.13, "LAK": 4.85, "HSE06": 5.32}, {"member": "cell 4, site 104, O 84 (Ga3)", "note": "Its form lies over another that a wider search found at its site.", "r²SCAN": 5.36, "LAK": 4.89, "HSE06": 5.64}, {"member": "cell 4, site 160, O 157 (Ga2Zn)", "r²SCAN": 4.88, "LAK": 4.45, "HSE06": 5.11}, {"note": "Its form leaves a lasting rearrangement of the film."}, {"member": "cell 5, site 118, O 96 (Ga3)", "r²SCAN": 7.31, "LAK": 6.97, "HSE06": 7.48}, {"member": "cell 5, site 133, O 98 (GaZn3)", "note": "Its form leaves a lasting rearrangement of the film.", "r²SCAN": 3.96, "LAK": 3.77, "HSE06": 4.11}, {"member": "cell 5, site 152, O 89 (Ga2Zn)", "note": "Its form leaves a lasting rearrangement of the film.", "r²SCAN": 5.63, "LAK": 5.23, "HSE06": 5.84}, {"member": "cell 5, site 164, O 144 (Ga3)", "note": "Its form leaves a lasting rearrangement of the film.", "r²SCAN": 5.53, "LAK": 5.24, "HSE06": 5.73}, {"member": "cell 6, site 108, O 166 (GaZn3)", "r²SCAN": 2.88, "LAK": 2.66, "HSE06": 3.05}, {"member": "cell 6, site 112, O 126 (Ga2Zn)", "r²SCAN": 5.72, "LAK": 5.27, "HSE06": 5.93}, {"member": "cell 6, site 79, O 128 (Ga3)", "note": "Its form leaves a lasting rearrangement of the film. Its form lies over another that a wider search found at its site.", "r²SCAN": 5.51, "LAK": 5.18, "HSE06": 5.69}, {"member": "cell 6, site 79, from a later search, O 96 (Ga3)", "r²SCAN": 7.1, "LAK": 6.72, "HSE06": 7.26}, {"member": "cell 6, site 94, O 100 (Ga2Zn)", "r²SCAN": 5.47, "LAK": 5.14, "HSE06": 5.65}, {"member": "cell 7, site 112, O 87 (Ga2Zn)", "note": "Its form lies over another that a wider search found at its site.", "r²SCAN": 6.25, "LAK": 5.79, "HSE06": 6.45}, {"member": "cell 7, site 112, from a later search, O 122 (Ga2Zn)", "note": "Its form leaves a lasting rearrangement of the film.", "r²SCAN": 5.53, "LAK": 5.15, "HSE06": 5.69}, {"member": "cell 7, site 136, O 160 (Ga3)", "r²SCAN": 6.61, "LAK": 6.28, "HSE06": 6.78}, {"member": "cell 7, site 140, O 137 (Ga2Zn)", "r²SCAN": 5.13, "LAK": 4.71, "HSE06": 5.36}, {"member": "cell 7, site 88, O 82 (Ga3Zn)", "note": "Its form leaves a lasting rearrangement of the film.", "r²SCAN": 3.63, "LAK": 3.36, "HSE06": 3.8}, {"member": "cell 8, site 138, O 117 (GaZn2)", "note": "Its form leaves a lasting rearrangement of the film.", "r²SCAN": 3.98, "LAK": 3.62, "HSE06": 4.15}, {"member": "cell 8, site 148, O 78 (Ga2Zn)", "r²SCAN": 5.5, "LAK": 5.18, "HSE06": 5.69}, {"member": "cell 8, site 160, O 108 (Ga3Zn)", "r²SCAN": 3.02, "LAK": 2.98, "HSE06": 3.07}, {"member": "cell 8, site 77, O 164 (Ga2Zn)", "r²SCAN": 6.52, "LAK": 6.14, "HSE06": 6.68}]}, {"quantity": "the size of ¹⁷O's C_Q at the most changed O within 4 Å at charge 0, in MHz", "methods_and_checks": ["Plane-wave PAW DFT in VASP 6.6.1, with the potentials In_d, Ga_d_GW, Zn, O and H, at 450 eV, in a periodic amorphous cell of about 72 metal atoms, made self-consistent at the one k-point (¼, ¼, ¼). Each run begins with a rough one in PBEsol, which in a charged cell gives a BRMIX warning, as it starts from neutral atoms. Every run is a single point at a structure that r²SCAN relaxed in our DFT code, in a cell that a learned potential had quenched. A defect's structure is a minimum from a search about one site. It needn't be the lowest there, nor its charge the stable one. The cell has one defect for about 100 O, and a uniform background cancels any charge. Its O are matched to the perfect film's by the least movement, which also names any vacant site, and a distance from the defect is from the nearest of that site and its H. r²SCAN and LAK are meta-GGAs, and HSE06 is a screened hybrid. A quadrupole coupling, as NMR sees it, is C_Q = eQV_zz/h, where V_zz is the largest principal value in size of the electric field gradient at the nucleus, with the atoms at rest and no spin. η is that tensor's asymmetry, from 0 to 1, and near 1 the sign of C_Q means little. Q is 2.85783 for ²H, −25.58 for ¹⁷O, 772 for ¹¹⁵In, 107 for ⁷¹Ga and 122 for ⁶⁷Zn, in mb (Pyykkö, Mol. Phys. 116, 1328, 2018), the last good to 8%. The cores are frozen, so their polarisation is left out. The atoms described are any H, any hydroxyl's O, the nearest metal to any H on metal and, where electrons are trapped, the nearby metal or pair of metals whose spheres gain most s electrons in r²SCAN. Beside an H, those must also match the metals that hold the electrons in our DFT code. If that leaves no O or no metal, the most changed one is added, which is that within 4 Å whose 1s level the defect moves most, up or down. In, Ga and Zn count as bonded to O within 2.65, 2.35 and 2.5 Å, and to H within 2.45, 2.2 and 2.25, and H to O within 1.3. Against PySCF's r²SCAN with all electrons in 11 small molecules, the gradients at In, Ga and Zn were on average 10 to 12% too small with the usual potentials, and 2 to 4% with semicore ones, which free the next s and p shells. With either they were about 4% too small at O, and 3% too large at H. In four cells of amorphous InGaZnO₄, semicore potentials raised In's by 10%, Ga's by 9% and Zn's by 4%. No value here is corrected for that. In five defects' cells with the usual potentials, a cutoff of 600 eV or four k-points moved an element's in r²SCAN by under 1% on average. No larger cell was tried, and no second code has repeated a film. Against seven measured couplings of Zn, Ga and O in crystalline oxides and hydroxides, r²SCAN's median miss was 20%, which misses our bar of 15%, LAK's 20% and HSE06's 18%. r²SCAN's were 20 to 26% too small at three Ga, 43% at the one Zn, and up to 17% too large at three O. With semicore potentials, which we tried afterwards, its median miss was 18%. We found none at In or H, or in a film."], "members": [{"member": "cell 1, site 101, O 142 (Ga2Zn)", "r²SCAN": 3.72, "LAK": 3.54, "HSE06": 3.83}, {"member": "cell 1, site 114, O 133 (Ga3)", "r²SCAN": 6.0, "LAK": 5.65, "HSE06": 6.19}, {"member": "cell 1, site 127, O 125 (GaZn2)", "r²SCAN": 4.37, "LAK": 4.11, "HSE06": 4.5}, {"member": "cell 1, site 96, O 93 (Ga2Zn)", "r²SCAN": 4.67, "LAK": 4.36, "HSE06": 4.87}, {"member": "cell 2, site 126, O 127 (Zn3)", "r²SCAN": 5.13, "LAK": 4.83, "HSE06": 5.29}, {"member": "cell 2, site 149, O 85 (Ga2Zn)", "note": "Its form leaves a lasting rearrangement of the film.", "r²SCAN": 4.94, "LAK": 4.68, "HSE06": 5.09}, {"member": "cell 2, site 156, O 100 (Ga3)", "r²SCAN": 4.69, "LAK": 4.47, "HSE06": 4.8}, {"member": "cell 2, site 87, O 82 (GaZn3)", "note": "Its form leaves a lasting rearrangement of the film.", "r²SCAN": 4.73, "LAK": 4.57, "HSE06": 4.93}, {"member": "cell 3, site 101, O 73 (Ga3)", "note": "Its form leaves a lasting rearrangement of the film.", "r²SCAN": 6.1, "LAK": 5.76, "HSE06": 6.28}, {"member": "cell 3, site 103, O 102 (Ga2Zn2)", "r²SCAN": 3.68, "LAK": 3.46, "HSE06": 3.87}, {"member": "cell 3, site 167, O 127 (Ga3)", "r²SCAN": 4.9, "LAK": 4.57, "HSE06": 5.09}, {"member": "cell 3, site 93, O 90 (Ga3)", "r²SCAN": 5.64, "LAK": 5.36, "HSE06": 5.78}, {"member": "cell 4, site 103, O 160 (Ga2Zn)", "r²SCAN": 7.04, "LAK": 6.71, "HSE06": 7.18}, {"member": "cell 4, site 104, O 99 (Ga3)", "r²SCAN": 4.54, "LAK": 4.32, "HSE06": 4.68}, {"member": "cell 4, site 160, O 79 (GaZn2)", "note": "Its form leaves a lasting rearrangement of the film.", "r²SCAN": 5.36, "LAK": 5.1, "HSE06": 5.49}, {"r²SCAN": 6.2, "LAK": 5.89, "HSE06": 6.33}, {"member": "cell 5, site 118, O 96 (Ga2Zn)", "r²SCAN": 5.72, "LAK": 5.41, "HSE06": 5.94}, {"member": "cell 5, site 133, O 98 (GaZn3)", "note": "Its form leaves a lasting rearrangement of the film.", "r²SCAN": 3.52, "LAK": 3.36, "HSE06": 3.62}, {"member": "cell 5, site 152, O 144 (Ga3)", "r²SCAN": 3.58, "LAK": 3.41, "HSE06": 3.71}, {"member": "cell 5, site 164, O 127 (GaZn3)", "r²SCAN": 2.1, "LAK": 1.97, "HSE06": 2.17}, {"member": "cell 6, site 108, O 138 (Ga3)", "r²SCAN": 5.18, "LAK": 4.76, "HSE06": 5.38}, {"member": "cell 6, site 112, O 90 (Ga2Zn)", "note": "Its form leaves a lasting rearrangement of the film.", "r²SCAN": 3.97, "LAK": 3.81, "HSE06": 4.08}, {"member": "cell 6, site 79, O 157 (Ga2Zn)", "r²SCAN": 4.73, "LAK": 4.4, "HSE06": 4.92}, {"member": "cell 6, site 94, O 123 (Ga2Zn)", "r²SCAN": 5.84, "LAK": 5.56, "HSE06": 6.02}, {"member": "cell 7, site 112, O 91 (Ga3)", "r²SCAN": 4.65, "LAK": 4.34, "HSE06": 4.87}, {"member": "cell 7, site 136, O 109 (Ga2Zn)", "r²SCAN": 5.65, "LAK": 5.24, "HSE06": 5.84}, {"member": "cell 7, site 140, O 76 (Ga3)", "note": "Its form leaves a lasting rearrangement of the film.", "r²SCAN": 6.0, "LAK": 5.58, "HSE06": 6.2}, {"member": "cell 7, site 88, O 89 (Ga2Zn2)", "note": "Its form leaves a lasting rearrangement of the film.", "r²SCAN": 2.98, "LAK": 2.79, "HSE06": 3.12}, {"member": "cell 8, site 138, O 143 (Ga2Zn)", "r²SCAN": 5.49, "LAK": 5.21, "HSE06": 5.63}, {"member": "cell 8, site 148, O 94 (Ga3)", "r²SCAN": 5.42, "LAK": 5.08, "HSE06": 5.6}, {"member": "cell 8, site 160, O 108 (Ga3)", "r²SCAN": 4.95, "LAK": 4.61, "HSE06": 5.16}, {"member": "cell 8, site 77, O 164 (Ga2Zn)", "r²SCAN": 6.84, "LAK": 6.44, "HSE06": 7.01}], "agreement": {"margin": 0.02, "all methods": {"on_each_member's_sign": {"agree": 32, "disagree": 0}, "on_each_pair's_order": {"agree": 481, "disagree": 7, "too_close_to_tell": 8}}, "LAK against r²SCAN": {"on_each_member's_sign": {"agree": 32, "disagree": 0}, "on_each_pair's_order": {"agree": 484, "disagree": 2, "too_close_to_tell": 10}, "mean_difference": -0.281, "mean_absolute_difference_as_percent_of_the_mean_size": 5.7, "mean_absolute_difference_in_changes_between_members_as_percent_of_their_mean_size": 7.6}, "HSE06 against r²SCAN": {"on_each_member's_sign": {"agree": 32, "disagree": 0}, "on_each_pair's_order": {"agree": 487, "disagree": 2, "too_close_to_tell": 7}, "mean_difference": 0.161, "mean_absolute_difference_as_percent_of_the_mean_size": 3.2, "mean_absolute_difference_in_changes_between_members_as_percent_of_their_mean_size": 3.6}}}, {"quantity": "the size of ⁶⁷Zn's C_Q at the most changed metal within 4 Å at charge +2, in MHz", "methods_and_checks": ["Plane-wave PAW DFT in VASP 6.6.1, with the potentials In_d, Ga_d_GW, Zn, O and H, at 450 eV, in a periodic amorphous cell of about 72 metal atoms, made self-consistent at the one k-point (¼, ¼, ¼). Each run begins with a rough one in PBEsol, which in a charged cell gives a BRMIX warning, as it starts from neutral atoms. Every run is a single point at a structure that r²SCAN relaxed in our DFT code, in a cell that a learned potential had quenched. A defect's structure is a minimum from a search about one site. It needn't be the lowest there, nor its charge the stable one. The cell has one defect for about 100 O, and a uniform background cancels any charge. Its O are matched to the perfect film's by the least movement, which also names any vacant site, and a distance from the defect is from the nearest of that site and its H. r²SCAN and LAK are meta-GGAs, and HSE06 is a screened hybrid. A quadrupole coupling, as NMR sees it, is C_Q = eQV_zz/h, where V_zz is the largest principal value in size of the electric field gradient at the nucleus, with the atoms at rest and no spin. η is that tensor's asymmetry, from 0 to 1, and near 1 the sign of C_Q means little. Q is 2.85783 for ²H, −25.58 for ¹⁷O, 772 for ¹¹⁵In, 107 for ⁷¹Ga and 122 for ⁶⁷Zn, in mb (Pyykkö, Mol. Phys. 116, 1328, 2018), the last good to 8%. The cores are frozen, so their polarisation is left out. The atoms described are any H, any hydroxyl's O, the nearest metal to any H on metal and, where electrons are trapped, the nearby metal or pair of metals whose spheres gain most s electrons in r²SCAN. Beside an H, those must also match the metals that hold the electrons in our DFT code. If that leaves no O or no metal, the most changed one is added, which is that within 4 Å whose 1s level the defect moves most, up or down. In, Ga and Zn count as bonded to O within 2.65, 2.35 and 2.5 Å, and to H within 2.45, 2.2 and 2.25, and H to O within 1.3. Against PySCF's r²SCAN with all electrons in 11 small molecules, the gradients at In, Ga and Zn were on average 10 to 12% too small with the usual potentials, and 2 to 4% with semicore ones, which free the next s and p shells. With either they were about 4% too small at O, and 3% too large at H. In four cells of amorphous InGaZnO₄, semicore potentials raised In's by 10%, Ga's by 9% and Zn's by 4%. No value here is corrected for that. In five defects' cells with the usual potentials, a cutoff of 600 eV or four k-points moved an element's in r²SCAN by under 1% on average. No larger cell was tried, and no second code has repeated a film. Against seven measured couplings of Zn, Ga and O in crystalline oxides and hydroxides, r²SCAN's median miss was 20%, which misses our bar of 15%, LAK's 20% and HSE06's 18%. r²SCAN's were 20 to 26% too small at three Ga, 43% at the one Zn, and up to 17% too large at three O. With semicore potentials, which we tried afterwards, its median miss was 18%. We found none at In or H, or in a film."], "members": [{"member": "cell 1, site 101, Zn 67 (3 O)", "r²SCAN": 46.8, "LAK": 47.7, "HSE06": 47.3}, {"member": "cell 2, site 126, Zn 48 (4 O)", "note": "Its form leaves a lasting rearrangement of the film.", "r²SCAN": 25.8, "LAK": 25.8, "HSE06": 27.0}, {"member": "cell 2, site 149, Zn 64 (5 O)", "note": "Its form leaves a lasting rearrangement of the film.", "r²SCAN": 24.9, "LAK": 25.4, "HSE06": 24.8}, {"member": "cell 2, site 87, Zn 71 (4 O)", "r²SCAN": 24.3, "LAK": 24.6, "HSE06": 25.3}, {"member": "cell 3, site 93, Zn 69 (4 O)", "r²SCAN": 34.7, "LAK": 35.1, "HSE06": 36.6}, {"member": "cell 4, site 160, Zn 52 (3 O)", "r²SCAN": 47.3, "LAK": 48.4, "HSE06": 47.9}, {"member": "cell 5, site 133, Zn 62 (4 O)", "note": "Its form leaves a lasting rearrangement of the film.", "r²SCAN": 20.4, "LAK": 20.7, "HSE06": 21.4}, {"member": "cell 6, site 79, Zn 49 (3 O)", "note": "Its form leaves a lasting rearrangement of the film. Its form lies over another that a wider search found at its site.", "r²SCAN": 53.4, "LAK": 54.1, "HSE06": 53.9}, {"member": "cell 6, site 79, from a later search, Zn 61 (3 O)", "r²SCAN": 47.3, "LAK": 47.8, "HSE06": 47.8}, {"member": "cell 7, site 88, Zn 49 (3 O)", "note": "Its form leaves a lasting rearrangement of the film.", "r²SCAN": 53.0, "LAK": 54.0, "HSE06": 53.6}, {"member": "cell 8, site 148, Zn 49 (3 O)", "r²SCAN": 57.8, "LAK": 58.6, "HSE06": 58.0}, {"member": "cell 8, site 77, Zn 59 (3 O)", "r²SCAN": 53.2, "LAK": 54.1, "HSE06": 53.5}], "agreement": {"margin": 0.2, "all methods": {"on_each_member's_sign": {"agree": 12, "disagree": 0}, "on_each_pair's_order": {"agree": 60, "disagree": 1, "too_close_to_tell": 5}}, "LAK against r²SCAN": {"on_each_member's_sign": {"agree": 12, "disagree": 0}, "on_each_pair's_order": {"agree": 61, "disagree": 0, "too_close_to_tell": 5}, "mean_difference": 0.617, "mean_absolute_difference_as_percent_of_the_mean_size": 1.5, "mean_absolute_difference_in_changes_between_members_as_percent_of_their_mean_size": 2.5}, "HSE06 against r²SCAN": {"on_each_member's_sign": {"agree": 12, "disagree": 0}, "on_each_pair's_order": {"agree": 62, "disagree": 1, "too_close_to_tell": 3}, "mean_difference": 0.683, "mean_absolute_difference_as_percent_of_the_mean_size": 1.7, "mean_absolute_difference_in_changes_between_members_as_percent_of_their_mean_size": 3.7}}}, {"quantity": "the size of ⁷¹Ga's C_Q at the most changed metal within 4 Å at charge +2, in MHz", "methods_and_checks": ["Plane-wave PAW DFT in VASP 6.6.1, with the potentials In_d, Ga_d_GW, Zn, O and H, at 450 eV, in a periodic amorphous cell of about 72 metal atoms, made self-consistent at the one k-point (¼, ¼, ¼). Each run begins with a rough one in PBEsol, which in a charged cell gives a BRMIX warning, as it starts from neutral atoms. Every run is a single point at a structure that r²SCAN relaxed in our DFT code, in a cell that a learned potential had quenched. A defect's structure is a minimum from a search about one site. It needn't be the lowest there, nor its charge the stable one. The cell has one defect for about 100 O, and a uniform background cancels any charge. Its O are matched to the perfect film's by the least movement, which also names any vacant site, and a distance from the defect is from the nearest of that site and its H. r²SCAN and LAK are meta-GGAs, and HSE06 is a screened hybrid. A quadrupole coupling, as NMR sees it, is C_Q = eQV_zz/h, where V_zz is the largest principal value in size of the electric field gradient at the nucleus, with the atoms at rest and no spin. η is that tensor's asymmetry, from 0 to 1, and near 1 the sign of C_Q means little. Q is 2.85783 for ²H, −25.58 for ¹⁷O, 772 for ¹¹⁵In, 107 for ⁷¹Ga and 122 for ⁶⁷Zn, in mb (Pyykkö, Mol. Phys. 116, 1328, 2018), the last good to 8%. The cores are frozen, so their polarisation is left out. The atoms described are any H, any hydroxyl's O, the nearest metal to any H on metal and, where electrons are trapped, the nearby metal or pair of metals whose spheres gain most s electrons in r²SCAN. Beside an H, those must also match the metals that hold the electrons in our DFT code. If that leaves no O or no metal, the most changed one is added, which is that within 4 Å whose 1s level the defect moves most, up or down. In, Ga and Zn count as bonded to O within 2.65, 2.35 and 2.5 Å, and to H within 2.45, 2.2 and 2.25, and H to O within 1.3. Against PySCF's r²SCAN with all electrons in 11 small molecules, the gradients at In, Ga and Zn were on average 10 to 12% too small with the usual potentials, and 2 to 4% with semicore ones, which free the next s and p shells. With either they were about 4% too small at O, and 3% too large at H. In four cells of amorphous InGaZnO₄, semicore potentials raised In's by 10%, Ga's by 9% and Zn's by 4%. No value here is corrected for that. In five defects' cells with the usual potentials, a cutoff of 600 eV or four k-points moved an element's in r²SCAN by under 1% on average. No larger cell was tried, and no second code has repeated a film. Against seven measured couplings of Zn, Ga and O in crystalline oxides and hydroxides, r²SCAN's median miss was 20%, which misses our bar of 15%, LAK's 20% and HSE06's 18%. r²SCAN's were 20 to 26% too small at three Ga, 43% at the one Zn, and up to 17% too large at three O. With semicore potentials, which we tried afterwards, its median miss was 18%. We found none at In or H, or in a film."], "members": [{"member": "cell 1, site 114, Ga 45 (4 O)", "note": "Its form leaves a lasting rearrangement of the film.", "r²SCAN": 38.3, "LAK": 38.2, "HSE06": 39.9}, {"member": "cell 1, site 127, Ga 43 (5 O)", "note": "Its form leaves a lasting rearrangement of the film.", "r²SCAN": 24.7, "LAK": 24.8, "HSE06": 25.5}, {"member": "cell 1, site 96, Ga 12 (4 O)", "note": "Its form leaves a lasting rearrangement of the film.", "r²SCAN": 18.9, "LAK": 18.8, "HSE06": 19.6}, {"member": "cell 2, site 156, Ga 37 (4 O)", "r²SCAN": 43.7, "LAK": 43.7, "HSE06": 44.8}, {"member": "cell 3, site 101, Ga 2 (3 O)", "note": "Its form leaves a lasting rearrangement of the film.", "r²SCAN": 56.8, "LAK": 56.9, "HSE06": 59.5}, {"member": "cell 3, site 103, Ga 6 (4 O)", "r²SCAN": 33.8, "LAK": 34.1, "HSE06": 35.3}, {"member": "cell 3, site 167, Ga 1 (4 O)", "note": "Its form leaves a lasting rearrangement of the film.", "r²SCAN": 13.3, "LAK": 13.4, "HSE06": 13.9}, {"member": "cell 4, site 103, Ga 40 (4 O)", "r²SCAN": 27.2, "LAK": 27.2, "HSE06": 28.0}, {"member": "cell 4, site 104, Ga 43 (4 O)", "note": "Its form lies over another that a wider search found at its site.", "r²SCAN": 23.1, "LAK": 23.1, "HSE06": 24.1}, {"note": "Its form leaves a lasting rearrangement of the film."}, {"member": "cell 5, site 118, Ga 29 (4 O)", "r²SCAN": 28.1, "LAK": 28.2, "HSE06": 29.2}, {"member": "cell 5, site 152, Ga 21 (5 O)", "note": "Its form leaves a lasting rearrangement of the film.", "r²SCAN": 17.2, "LAK": 17.3, "HSE06": 17.7}, {"member": "cell 5, site 164, Ga 15 (4 O)", "note": "Its form leaves a lasting rearrangement of the film.", "r²SCAN": 40.8, "LAK": 40.8, "HSE06": 42.0}, {"member": "cell 6, site 108, Ga 9 (4 O)", "r²SCAN": 22.2, "LAK": 22.2, "HSE06": 23.3}, {"member": "cell 6, site 112, Ga 1 (4 O)", "r²SCAN": 21.4, "LAK": 21.5, "HSE06": 22.6}, {"member": "cell 6, site 94, Ga 23 (4 O)", "r²SCAN": 18.6, "LAK": 18.7, "HSE06": 19.5}, {"member": "cell 7, site 112, Ga 41 (4 O)", "note": "Its form lies over another that a wider search found at its site.", "r²SCAN": 16.5, "LAK": 16.4}, {"member": "cell 7, site 112, from a later search, Ga 36 (4 O)", "note": "Its form leaves a lasting rearrangement of the film.", "r²SCAN": 29.1, "LAK": 29.2, "HSE06": 30.4}, {"member": "cell 7, site 136, Ga 24 (4 O)", "r²SCAN": 33.6, "LAK": 33.6, "HSE06": 34.6}, {"member": "cell 7, site 140, Ga 17 (4 O)", "r²SCAN": 21.0, "LAK": 21.0, "HSE06": 21.9}, {"member": "cell 8, site 138, Ga 2 (4 O)", "note": "Its form leaves a lasting rearrangement of the film.", "r²SCAN": 29.0, "LAK": 28.8, "HSE06": 29.8}, {"member": "cell 8, site 160, Ga 33 (4 O)", "r²SCAN": 18.5, "LAK": 18.5, "HSE06": 19.1}]}, {"quantity": "the size of ⁶⁷Zn's C_Q at a metal with a share of the trapped electrons at charge 0, in MHz", "methods_and_checks": ["Plane-wave PAW DFT in VASP 6.6.1, with the potentials In_d, Ga_d_GW, Zn, O and H, at 450 eV, in a periodic amorphous cell of about 72 metal atoms, made self-consistent at the one k-point (¼, ¼, ¼). Each run begins with a rough one in PBEsol, which in a charged cell gives a BRMIX warning, as it starts from neutral atoms. Every run is a single point at a structure that r²SCAN relaxed in our DFT code, in a cell that a learned potential had quenched. A defect's structure is a minimum from a search about one site. It needn't be the lowest there, nor its charge the stable one. The cell has one defect for about 100 O, and a uniform background cancels any charge. Its O are matched to the perfect film's by the least movement, which also names any vacant site, and a distance from the defect is from the nearest of that site and its H. r²SCAN and LAK are meta-GGAs, and HSE06 is a screened hybrid. A quadrupole coupling, as NMR sees it, is C_Q = eQV_zz/h, where V_zz is the largest principal value in size of the electric field gradient at the nucleus, with the atoms at rest and no spin. η is that tensor's asymmetry, from 0 to 1, and near 1 the sign of C_Q means little. Q is 2.85783 for ²H, −25.58 for ¹⁷O, 772 for ¹¹⁵In, 107 for ⁷¹Ga and 122 for ⁶⁷Zn, in mb (Pyykkö, Mol. Phys. 116, 1328, 2018), the last good to 8%. The cores are frozen, so their polarisation is left out. The atoms described are any H, any hydroxyl's O, the nearest metal to any H on metal and, where electrons are trapped, the nearby metal or pair of metals whose spheres gain most s electrons in r²SCAN. Beside an H, those must also match the metals that hold the electrons in our DFT code. If that leaves no O or no metal, the most changed one is added, which is that within 4 Å whose 1s level the defect moves most, up or down. In, Ga and Zn count as bonded to O within 2.65, 2.35 and 2.5 Å, and to H within 2.45, 2.2 and 2.25, and H to O within 1.3. Against PySCF's r²SCAN with all electrons in 11 small molecules, the gradients at In, Ga and Zn were on average 10 to 12% too small with the usual potentials, and 2 to 4% with semicore ones, which free the next s and p shells. With either they were about 4% too small at O, and 3% too large at H. In four cells of amorphous InGaZnO₄, semicore potentials raised In's by 10%, Ga's by 9% and Zn's by 4%. No value here is corrected for that. In five defects' cells with the usual potentials, a cutoff of 600 eV or four k-points moved an element's in r²SCAN by under 1% on average. No larger cell was tried, and no second code has repeated a film. Against seven measured couplings of Zn, Ga and O in crystalline oxides and hydroxides, r²SCAN's median miss was 20%, which misses our bar of 15%, LAK's 20% and HSE06's 18%. r²SCAN's were 20 to 26% too small at three Ga, 43% at the one Zn, and up to 17% too large at three O. With semicore potentials, which we tried afterwards, its median miss was 18%. We found none at In or H, or in a film."], "members": [{"member": "cell 2, site 87, Zn 53 (2 O)", "note": "Its form leaves a lasting rearrangement of the film.", "r²SCAN": 50.7, "LAK": 51.1, "HSE06": 53.5}, {"member": "cell 3, site 93, Zn 59 (3 O)", "r²SCAN": 22.5, "LAK": 23.3, "HSE06": 23.3}, {"r²SCAN": 20.8, "LAK": 21.3, "HSE06": 21.3}, {"member": "cell 5, site 152, Zn 48 (3 O)", "r²SCAN": 7.1, "LAK": 7.2, "HSE06": 7.7}, {"member": "cell 6, site 108, Zn 56 (3 O)", "r²SCAN": 24.6, "LAK": 25.3, "HSE06": 25.5}, {"member": "cell 7, site 112, Zn 51 (3 O)", "r²SCAN": 15.4, "LAK": 16.1, "HSE06": 15.8}, {"member": "cell 7, site 88, Zn 49 (3 O)", "note": "Its form leaves a lasting rearrangement of the film.", "r²SCAN": 18.1, "LAK": 19.0, "HSE06": 19.4}, {"member": "cell 8, site 138, Zn 48 (3 O)", "r²SCAN": 25.7, "LAK": 26.5, "HSE06": 26.4}, {"member": "cell 8, site 138, Zn 68 (2 O)", "r²SCAN": 41.8, "LAK": 42.7, "HSE06": 42.6}], "agreement": {"margin": 0.2, "all methods": {"on_each_member's_sign": {"agree": 9, "disagree": 0}, "on_each_pair's_order": {"agree": 36, "disagree": 0}}, "LAK against r²SCAN": {"on_each_member's_sign": {"agree": 9, "disagree": 0}, "on_each_pair's_order": {"agree": 36, "disagree": 0}, "mean_difference": 0.644, "mean_absolute_difference_as_percent_of_the_mean_size": 2.6, "mean_absolute_difference_in_changes_between_members_as_percent_of_their_mean_size": 2.0}, "HSE06 against r²SCAN": {"on_each_member's_sign": {"agree": 9, "disagree": 0}, "on_each_pair's_order": {"agree": 36, "disagree": 0}, "mean_difference": 0.978, "mean_absolute_difference_as_percent_of_the_mean_size": 3.9, "mean_absolute_difference_in_changes_between_members_as_percent_of_their_mean_size": 4.7}}}]}